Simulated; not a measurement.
{"property": "core-level binding energies and their shifts (XPS)", "surface": "bare NiSi(010), in the setting Pnma, whose b is the shortest axis", "species": "AlHMe2 (hydridodimethylaluminium), after a reaction on the surface. It is split into CH4Al (bonded to the surface's Ni and Si) and CH3 (bonded to the surface's Si). Within the adsorbate 1 Al–C bond opened.", "structure_from": "r²SCAN+rVV10 in our DFT code relaxed it, after a search with a learned potential. That search was for the whole adsorbate and met this product on the way, so other products may lie lower, and the barrier to it wasn't calculated. In that functional it lies at -3.20 eV from the clean slab and the free adsorbate.", "series": ["Core levels of the products of the adsorption of compounds of Al on bare NiSi(010), in the setting Pnma, whose b is the shortest axis, changing the ligands", "Core levels of the products of the adsorption of AlHMe2 on bare silicides and aluminides, changing the compound"], "slab": "The slab was cut from the bulk crystal, with 5 atomic layers. The lowest 2 are held at the bulk's places. Here its cell has 40 Ni, 40 Si, Al, 7 H and 2 C in all, on 1.13 nm², which makes 0.89 of the added species per nm². This five-layer slab takes a (1×2) distortion of up to 0.5 Å, which is calculated and not a measured one, and an adsorbate can change it. The clean face is metastable, as a rearranged form of a slab of 80 atoms lies about 0.1 eV lower in r²SCAN+rVV10.", "definition": "A binding energy is the energy that takes one electron out of that atom's core shell, with the other electrons relaxed and the nuclei held, as in the main line of an X-ray photoelectron spectrum (XPS). It counts from the Fermi level. For a shift from a gas, the clean face's work function is added. A shift is this line less the other, so that a positive one is a higher binding energy. Its initial-state part is the change in the depth of the shell's Kohn–Sham level without a hole, and its final-state part is the rest, which is negative where the hole is better screened. Satellites, multiplets and vibrations are left out.", "method": "Plane-wave PAW DFT in VASP 6.6.1, in r²SCAN, RPBE and PBEsol, all on that one structure, with a cutoff of 450 eV, real-space projectors, Gaussian smearing of 0.15 eV, a shifted 3×3 mesh, and the Coulomb kernel cut off across the vacuum. The PAW files are Ni, Si_GW, Al_GW, H and C. Each energy is the difference of two self-consistent total energies, with and without the hole (ΔSCF). The hole is spherical and has no spin, and the rest of the core is frozen. The runs have no spin. The electron goes to the Fermi level. Our own classical correction, for a charge and its mirror image with the calculated dipole, takes out the repulsion of the hole's periodic images. Charges are Bader's, from critic2, and count the hole's own. They're only a rough guide to a shift, since a hole makes its atom's basin swell, and the border between two atoms of one element moves easily. So a species' gain of Bader electrons overstates what the hole draws from the slab, most of all where its atom is bonded to the surface. A bond here is a distance within about 0.4 Å of the sum of two covalent radii. For H that is 0.3 Å, but one of the species' that bridges to the surface stays bonded until it's about a fifth further off than in the free molecule.", "scale": "The calculation gives only differences, so each functional is made to match one measured line of each element, which no shift depends on: Al 2p3/2 at 72.7 eV from the Fermi level in aluminium (as given by Preobrajenski et al., 2021); C 1s at 290.84 eV in CH4 gas (as given by Wang and Chong, 2025); Ni 2p3/2 at 852.8 eV from the Fermi level in NiAl (as given by Hsu et al., 1988); Si 2p3/2 at 107.1 eV in SiH4 gas (our estimate from the 107.3 eV that Ozaki et al., 2016 give for Si 2p, which we take for the doublet's centre).", "known_errors": "Our lab check was on faces of metals, clean and with atoms or small molecules. r²SCAN missed 19 measured shifts of the substrate's own top atoms by 0.07 eV on average, or 20% of their mean size (RPBE by 0.06 eV and PBEsol by 0.06 eV), and by 0.1 at most, and had the right sign in 15 of the 15 of 0.2 eV or more. It missed 34 binding energies by 0.20 eV on average, or 0.05% (RPBE by 0.26 eV and PBEsol by 0.27 eV), and by 0.7 at most. In a change of those from one species or surface to another it missed by 0.29 eV, or 23% of the changes' mean size. That met our own marks. It had no case like this one, with such a species on this sort of substrate, so these values' errors may be larger. The scale of Al and Ni is set in a metallic crystal, and carries over to other materials less well. On such scales r²SCAN's binding energies of gases were off from measurements by -0.1 to +0.1 eV for Sn, -1.2 to -0.3 eV for Ti, -1.1 to -0.3 eV for Cr, +0.3 to +0.4 eV for Fe and +0.2 to +0.9 eV for Co (at most 0.3%), and no other element was tested. A distance between such a line and another element's has that error too, and shifts between like compounds should be surer. On the molecules by which we chose the PAW files, r²SCAN's shifts differed on average from those of all-electron PySCF, whose whole core relaxes, by 0.15 eV for Al (6%; 6 molecules; 0.09 eV in the final-state part alone), 0.05 eV for C (1%; 10 molecules; 0.03 eV in the final-state part alone), 0.08 eV for Ni (8%; 3 molecules; 0.23 eV in the final-state part alone) and 0.18 eV for Si (7%; 6 molecules; 0.11 eV in the final-state part alone). In tests on Al, Cu or Ru, a line moved by 0.02 eV on average and 0.07 at most with the holes twice as far apart, at the same coverage (6 holes, in PBEsol); by 0.01 eV on average and 0.02 at most with a finer k-mesh (6 holes, in PBEsol); by 0.04 eV on average and 0.14 at most with a cutoff of 600 eV and exact projectors (6 holes, in r²SCAN). At the top of a tall species the holes' distance moved one by 0.11 eV. No thicker slab of a metal was tested. No shift of a surface species from a free molecule was checked against measurements, and such a one also has the error of the face's vacuum level. The lines are for this coverage, and include the field of the species in the other cells. In three PBEsol tests outside metals, a quarter of the coverage moved a line by 0.14 to 0.37 eV, or 14 to 27% of the species' change to the vacuum level. A line also depends on its structure: bonds 0.02 Å shorter moved one molecule's Hf 4f by 0.22 eV.", "substrate": {"about": "Its own lines are of a hole in a supercell of 96 atoms of the bulk crystal, at the slab's calculated lattice. The scales' crystals have lattices of their own, so even a pure metal's line can differ a little from the one that sets its scale.", "binding_energy_eV": {"Ni 2p3/2": {"r²SCAN": 853.74, "RPBE": 853.68, "PBEsol": 853.66}, "Si 2p3/2": {"r²SCAN": 99.57, "RPBE": 99.68, "PBEsol": 99.77}}, "clean_face's_work_function_eV": {"r²SCAN": 4.72, "RPBE": 4.54, "PBEsol": 4.73}, "work_function_with_the_species_in_r²SCAN_eV": 4.71}, "lines": [{"line": "Al 2p3/2", "atom": "Al1", "which_is": "Al in CH4Al, bonded to H and C, and to Ni and 2 Si of the surface", "atoms_like_it_with_itself": 1, "bond_lengths_ang": {"H": [1.82], "C": [1.96], "surface Ni": [2.54], "surface Si": [2.54, 2.6]}, "height_over_the_clean_face's_outermost_heavy_atom_ang": 1.5, "binding_energy_eV": {"r²SCAN": 72.47, "RPBE": 72.53, "PBEsol": 72.52}, "shifts": [{"from": "free AlHMe2's Al bonded to H and 2 C", "eV": {"r²SCAN": -2.61, "RPBE": -2.69, "PBEsol": -2.52}, "initial-state_part_in_r²SCAN_eV": 0.97, "final-state_part_in_r²SCAN_eV": -3.58}], "in_r²SCAN": {"bader_charge_without_and_with_the_hole_e": [2.04, 1.04], "species'_gain_of_bader_electrons_with_the_hole": 1.77, "correction_for_the_hole's_images_already_included_eV": -0.01}}, {"line": "C 1s", "atom": "C2", "which_is": "C in CH3, bonded to 3 H, and to Si of the surface", "atoms_like_it_with_itself": 1, "bond_lengths_ang": {"H": [1.09, 1.09, 1.09], "surface Si": [1.89]}, "height_over_the_clean_face's_outermost_heavy_atom_ang": 1.9, "binding_energy_eV": {"r²SCAN": 283.49, "RPBE": 283.55, "PBEsol": 283.57}, "shifts": [{"from": "free AlHMe2's C bonded to 3 H and Al", "eV": {"r²SCAN": -1.45, "RPBE": -1.56, "PBEsol": -1.45}, "initial-state_part_in_r²SCAN_eV": 1.04, "final-state_part_in_r²SCAN_eV": -2.49}], "in_r²SCAN": {"bader_charge_without_and_with_the_hole_e": [-0.79, -1.42], "species'_gain_of_bader_electrons_with_the_hole": 0.45, "correction_for_the_hole's_images_already_included_eV": -0.03}}, {"line": "C 1s", "atom": "C3", "which_is": "C in CH4Al, bonded to 3 H and Al", "atoms_like_it_with_itself": 1, "bond_lengths_ang": {"H": [1.09, 1.09, 1.09], "Al": [1.96]}, "height_over_the_clean_face's_outermost_heavy_atom_ang": 3.4, "binding_energy_eV": {"r²SCAN": 282.89, "RPBE": 283.01, "PBEsol": 283.05}, "shifts": [{"from": "free AlHMe2's C bonded to 3 H and Al", "eV": {"r²SCAN": -2.05, "RPBE": -2.1, "PBEsol": -1.97}, "initial-state_part_in_r²SCAN_eV": 0.2, "final-state_part_in_r²SCAN_eV": -2.25}], "in_r²SCAN": {"bader_charge_without_and_with_the_hole_e": [-0.75, -1.34], "species'_gain_of_bader_electrons_with_the_hole": 0.56, "correction_for_the_hole's_images_already_included_eV": -0.16}}, {"line": "Ni 2p3/2", "atom": "Ni4", "which_is": "surface Ni bonded to H and 4 Si, and to Al of the species", "atoms_like_it_with_itself": 1, "bond_lengths_ang": {"H": [1.53], "Si": [2.26, 2.26, 2.32, 2.38], "species Al": [2.54]}, "height_over_the_clean_face's_outermost_heavy_atom_ang": 0.1, "binding_energy_eV": {"r²SCAN": 853.48, "RPBE": 853.43, "PBEsol": 853.41}, "shifts": [{"from": "the substrate's own line", "eV": {"r²SCAN": -0.26, "RPBE": -0.25, "PBEsol": -0.25}, "initial-state_part_in_r²SCAN_eV": -0.26, "final-state_part_in_r²SCAN_eV": 0.0}], "in_r²SCAN": {"bader_charge_without_and_with_the_hole_e": [-0.55, -0.17], "correction_for_the_hole's_images_already_included_eV": 0.0}}, {"line": "Si 2p3/2", "atom": "Si5", "which_is": "surface Si bonded to 4 Ni and Si, and to C of the species", "atoms_like_it_with_itself": 1, "bond_lengths_ang": {"Ni": [2.26, 2.4, 2.46, 2.47], "Si": [2.5], "species C": [1.89]}, "height_over_the_clean_face's_outermost_heavy_atom_ang": 0.2, "binding_energy_eV": {"r²SCAN": 99.41, "RPBE": 99.51, "PBEsol": 99.62}, "shifts": [{"from": "the substrate's own line", "eV": {"r²SCAN": -0.15, "RPBE": -0.17, "PBEsol": -0.15}, "initial-state_part_in_r²SCAN_eV": -0.29, "final-state_part_in_r²SCAN_eV": 0.14}], "in_r²SCAN": {"bader_charge_without_and_with_the_hole_e": [1.02, 0.08], "correction_for_the_hole's_images_already_included_eV": 0.0}}, {"line": "Si 2p3/2", "atom": "Si6", "which_is": "surface Si bonded to 4 Ni and Si, and to Al of the species", "atoms_like_it_with_itself": 2, "bond_lengths_ang": {"Ni": [2.27, 2.41, 2.43, 2.44], "Si": [2.51], "species Al": [2.54]}, "height_over_the_clean_face's_outermost_heavy_atom_ang": 0.1, "binding_energy_eV": {"r²SCAN": 98.73, "RPBE": 98.87, "PBEsol": 99.02}, "shifts": [{"from": "the substrate's own line", "eV": {"r²SCAN": -0.84, "RPBE": -0.81, "PBEsol": -0.74}, "initial-state_part_in_r²SCAN_eV": -0.67, "final-state_part_in_r²SCAN_eV": -0.17}], "in_r²SCAN": {"bader_charge_without_and_with_the_hole_e": [-0.19, -0.83], "correction_for_the_hole's_images_already_included_eV": 0.0}}], "agreement_of_the_functionals": {"shifts_whose_sign_they_agree_on": 6, "shifts_whose_sign_they_disagree_on": 0, "their_mean_span": "0.09 eV, or 7% of the shifts' mean size"}, "clean_face's_top_atoms'_binding_energies_in_r²SCAN_eV": ["Si bonded to 4 Ni and Si, 0.0 Å deep: 98.99", "Ni bonded to 4 Si, 0.0 Å deep: 852.90", "Si bonded to 5 Ni, 0.0 Å deep: 99.49", "Ni bonded to 5 Si, 0.1 Å deep: 852.82", "Ni bonded to 6 Si, 1.4 Å deep: 853.49", "Si bonded to 6 Ni and Si, 1.7 Å deep: 99.35", "Ni bonded to 6 Si, 2.0 Å deep: 853.55"], "structure": {"about": "In Å, with z along the outward normal. The atoms with lines are numbered, and the rest of the species and the slab's nearest atoms follow.", "cell_ang": [[10.179, 0.0, 0.0], [0.0, 11.095, 0.0], [0.0, 0.0, 21.0]], "atoms": ["Al1 0.00 0.00 0.00", "C2 3.47 -0.31 0.44", "C3 -0.07 -0.31 1.94", "Ni4 1.20 1.77 -1.37", "Si5 2.97 0.38 -1.25", "Si6 -2.12 0.36 -1.35", "H 1.07 1.47 0.13", "H -0.42 0.60 2.45", "H 0.92 -0.56 2.34", "H -0.75 -1.12 2.17", "H 3.15 0.38 1.22", "H 3.03 -1.30 0.62", "H 4.56 -0.40 0.49", "Si 2.16 2.81 -3.14", "Ni -3.86 1.81 -1.52", "Si -0.31 1.02 -2.95", "Si 0.53 4.05 -1.54", "Ni 3.80 2.60 -1.61", "Ni -3.75 -0.64 -2.84", "Ni -1.29 2.63 -1.54", "Ni -1.19 -1.22 -2.96", "Ni 1.34 -0.61 -2.81", "Ni 3.86 -1.24 -2.89", "Si 4.77 0.95 -2.90", "Si 0.36 -2.23 -1.29", "Si -4.71 -2.33 -1.57", "Si -2.85 2.81 -3.17", "Ni -6.44 -3.71 -1.55", "Si -2.15 -0.09 -4.69", "Ni 1.26 1.41 -4.74", "Si 2.94 -0.11 -4.68"]}, "run_times": ["the ground state of a slab in VASP, in PBEsol and then RPBE and then r²SCAN (90 atoms): 1,757 s on 16 vCPUs (AMD EPYC).", "a core hole of a slab in VASP, in PBEsol and then RPBE and then r²SCAN, 6 runs (90 atoms): 1,005 to 1,970 s each on 16 vCPUs (AMD EPYC, Intel Xeon)."]}